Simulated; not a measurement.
{"formula": "InTaO4", "space_group": "Pnc2", "property": "spin–orbit splittings at the band edges", "method": {"name": "r²SCAN with spin–orbit coupling", "program": "dft", "known_error": "In our tests on 11 semiconductors with no atom heavier than tellurium, r²SCAN's split-off energies were typically 5% under the measured ones (in Carrier and Wei, arXiv:cond-mat/0403409), while its gaps are usually too narrow, and its spin splittings have had only one test against measurement (Sakano et al., arXiv:1205.3005)."}, "notes": ["The bands, and so the gap, were made self-consistent with spin–orbit coupling, with no atom moved.", "Coordinates of k are in the reciprocal axes of the conventional cell.", "The remaining notes are on the crystal's structure and ground state.", "In a wide-gap oxide of Ti, V, Nb, Ta, Mo or W, the gap in r²SCAN is typically 0 to 15% below the measured edge of absorption, by our tests."], "caution": "The crystal's structure or ground state is in some doubt; see the notes after the results.", "structure": {"cell": {"a": 5.237, "b": 4.804, "c": 5.774}, "sites": [["In", "2a", 0, 0, 0], ["Ta", "2b", 0.5, 0, 0.3624], ["O", "4c", 0.1922, 0.2095, 0.2879], ["O", "4c", 0.3483, 0.7409, 0.5689]], "relaxed_in": "r²SCAN", "starting_structure": "a calculated one from the Alexandria database"}, "values": {"r²SCAN_gap_without_the_coupling_eV": 4.05, "r²SCAN_gap_with_the_coupling_eV": 4.02, "valence_top_at": "near k = (0.25, 0, 0)", "conduction_bottom_at": "near k = (0, 0.08, 0)", "valence_spin_splitting_meV": 1, "conduction_spin_splitting_meV": 63, "conduction_spin_splitting_coefficient_α_eV_Å": 0.3}, "ground_state": {"method": "r²SCAN", "program": "dft", "energy_above_hull_meV_per_atom": 30, "magnetic_order": "none"}, "notes_on_the_results": {"notes": ["Without the coupling, neither edge is a threefold level that lies clear of the other bands, so no split-off energy is given.", "Spins at the valence edge: the band's two branches lie within 1 meV of each other. The edge is a valley away from the k-points at which time reversal makes them meet, so it has no linear coefficient.", "Spins at the conduction edge: the band's two branches lie 63 meV apart. The edge lies 0.109 Å⁻¹ from Γ, where time reversal makes them meet, and 16 meV lower than the band there. Near Γ they part by 2αk, with a linear coefficient α of 0.30 eV Å along [0 1 0] and next to nothing across it. The spins keep mostly to one axis, along [1 0 0]. Their component along it makes up 100% of their squared length, with each direction of k weighted by its splitting squared. By the same measure, Rashba's pattern makes up 50%.", "The remaining notes are on the crystal's structure and ground state.", "The crystal lies 30 meV per atom above another structure of this formula, a measured one (COD 4329321) in space group P2/c."]}, "run_times": {"this_property": ["r²SCAN+SOC single point with band energies (12 atoms, 72 k-points, with a search for the band edges over many further k-points): 23 s on 16 vCPUs (AMD EPYC)."]}}